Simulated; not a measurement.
{"formula": "Cu2Cr2O7", "space_group": "Fdd2", "property": "band gap", "method": {"name": "HSE06, without phonons or spin–orbit coupling", "program": "dft", "known_error": "In our tests on 44 magnetic insulators of 3d metals, HSE06 missed the measured gap, mostly an edge of absorption, by 0.7 eV on average, and was usually too wide."}, "notes": ["The least direct gap is taken within one spin.", "HSE06's band edges were sought on its k-mesh, at points where the ground state's bands lie at or near their edges, and where its own levels pointed to a narrower gap. So a place that symmetry doesn't fix is usually taken from those bands, and is only rough.", "HSE06 can hold up moments and open a false gap in a compound that is really a metal, as many with one d electron or a mixed valence are.", "Coordinates of k are in the reciprocal axes of the conventional cell.", "The remaining notes are on the crystal's structure and ground state.", "r²SCAN binds monovalent Cu in oxides too weakly against divalent Cu and the metal, by about 0.1 eV for each Cu atom in our test against measurement. So it makes Cu₂O unstable against CuO and Cu, though the real one is stable.", "r²SCAN+U can choose the wrong magnetic order, or give one to a crystal that really has none."], "structure": {"cell": {"a": 8.219, "b": 20.317, "c": 6.427}, "sites": [["Cu", "16b", 0.1058, 0.0826, 0], ["Cr", "16b", 0.0957, 0.3017, 0.7408], ["O", "8a", 0, 0, 0.4073], ["O", "16b", 0.0719, 0.3531, 0.5292], ["O", "16b", 0.0665, 0.2446, 0.2747], ["O", "16b", 0.0855, 0.0898, 0.7018]], "relaxed_in": "r²SCAN+U (U = 1 eV on Cr)", "starting_structure": "a guess, made by putting other elements into another crystal's structure, and relaxing or resizing it with learned potentials"}, "values": {"band_gap_eV": 2.05, "gap_type": "indirect", "valence_top_at": "near k = (1, 1, 0.14)", "conduction_bottom_at": "Γ", "least_direct_gap_eV": 2.2, "least_direct_gap_at": "near k = (0.78, 0, 0.29)", "sizes_of_the_largest_moments_within_atomic_spheres_μB": {"Cr": 0.76, "Cu": 0.72, "O": 0.1}}, "ground_state": {"method": "r²SCAN+U", "program": "dft", "energy_above_hull_meV_per_atom": 56, "band_gap_eV": 0.16, "magnetic_order": "ferrimagnetic"}, "notes_on_the_results": {"notes": ["Both edges belong to the spin of the negative moments.", "The remaining notes are on the crystal's structure and ground state.", "Another structure of this formula, one built by analogy in space group P-1, lies 21 meV per atom below the crystal."]}, "run_times": {"this_property": ["HSE06 single point with band energies, 4 runs (22 atoms, 32 k-points, spin-polarised): from 91 s (bands at 4 k-points) to 2.2 min (bands at 15 k-points) on 16 vCPUs (AMD EPYC), summing to 7.5 min."]}}